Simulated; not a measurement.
{"series": "decomposition of an adsorbed fragment, as the strain changes (reaction: SiH₂* → SiH* + H*; crystal: Si; face: (001)-2×1; cover of the other sites: none; bridging neighbouring atoms of two dimers in one row (Si and Si))", "what_changes": "the strain", "about": "These values are gathered from the members' own records, and the series may have further members that aren't given here. A pair of members is compared in the methods that have both. The methods disagree on it if two put it in opposite orders, each by more than any stated margin, and it's otherwise too close to tell if one is within that margin. Signs are counted likewise. A percentage is null where the mean size is within the margin. Agreement between methods doesn't show that they're right.", "quantities": [{"quantity": "the barrier from the lowest earlier minimum on the surface to the saddle, in eV", "methods_and_checks": ["Plane-wave PAW DFT on slabs in the DFT code, with no zero-point terms. A learned potential proposed the structures, r²SCAN+rVV10 converged them, and any other method is a single point on those. This sort of step missed our check against measurements. Against a barrier that we estimated from the measured lifetime of SiH₃ on Si(001) and an assumed prefactor, with zero-point terms added and the lowest of our mechanisms, r²SCAN+rVV10 was 0.34 eV too low (36% of its size). On the same structures the error was 0.34 eV (37%) in HSE06-D3(BJ), 0.53 eV (56%) in rev-vdW-DF2, 0.40 eV (43%) in RPBE. RPBE has no dispersion term, so can put a state that dispersion binds, as it does a large adsorbed molecule, far too high. The methods' agreement is therefore also counted without it."], "members": [{"member": "strained by −3.0% in its plane", "note": "Its own record lists a doubt.", "r²SCAN+rVV10": 1.03, "HSE06-D3(BJ)": 1.06, "rev-vdW-DF2": 0.75, "RPBE": 0.78}, {"member": "strained by −1.5% in its plane", "note": "Its own record lists a doubt.", "r²SCAN+rVV10": 1.05, "HSE06-D3(BJ)": 1.08, "rev-vdW-DF2": 0.77, "RPBE": 0.81}, {"member": "none", "note": "Its own record lists a doubt.", "r²SCAN+rVV10": 1.02, "HSE06-D3(BJ)": 1.14, "rev-vdW-DF2": 0.75, "RPBE": 0.79}, {"member": "strained by +1.5% in its plane", "note": "Its own record lists a doubt. In one of its states a bare dimer is flat, and the methods disagree on what that costs.", "r²SCAN+rVV10": 0.95, "HSE06-D3(BJ)": 1.08, "rev-vdW-DF2": 0.76, "RPBE": 0.82}, {"member": "strained by +3.0% in its plane", "note": "Its own record lists a doubt. In one of its states a bare dimer is flat, and the methods disagree on what that costs. The program warned of one of its states in rev-vdW-DF2.", "r²SCAN+rVV10": 0.95, "HSE06-D3(BJ)": 1.02, "rev-vdW-DF2": 0.7, "RPBE": 0.75}], "agreement": {"margin": 0.03, "all methods but RPBE": {"on_each_member's_sign": {"agree": 5, "disagree": 0}, "on_each_pair's_order": {"agree": 3, "disagree": 0, "too_close_to_tell": 7}}, "all methods": {"on_each_member's_sign": {"agree": 5, "disagree": 0}, "on_each_pair's_order": {"agree": 2, "disagree": 1, "too_close_to_tell": 7}}, "HSE06-D3(BJ) against r²SCAN+rVV10": {"on_each_member's_sign": {"agree": 5, "disagree": 0}, "on_each_pair's_order": {"agree": 4, "disagree": 0, "too_close_to_tell": 6}, "mean_difference": 0.076, "mean_absolute_difference_as_percent_of_the_mean_size": 7.6, "mean_absolute_difference_in_changes_between_members_as_percent_of_their_mean_size": 103.6}, "rev-vdW-DF2 against r²SCAN+rVV10": {"on_each_member's_sign": {"agree": 5, "disagree": 0}, "on_each_pair's_order": {"agree": 3, "disagree": 0, "too_close_to_tell": 7}, "mean_difference": -0.254, "mean_absolute_difference_as_percent_of_the_mean_size": 25.4, "mean_absolute_difference_in_changes_between_members_as_percent_of_their_mean_size": 75.0}, "RPBE against r²SCAN+rVV10": {"on_each_member's_sign": {"agree": 5, "disagree": 0}, "on_each_pair's_order": {"agree": 2, "disagree": 1, "too_close_to_tell": 7}, "mean_difference": -0.21, "mean_absolute_difference_as_percent_of_the_mean_size": 21.0, "mean_absolute_difference_in_changes_between_members_as_percent_of_their_mean_size": 100.0}}}, {"quantity": "the largest rise on the whole way from the reactants to the products, any desorption included, in eV", "methods_and_checks": ["Plane-wave PAW DFT on slabs in the DFT code, with no zero-point terms. A learned potential proposed the structures, r²SCAN+rVV10 converged them, and any other method is a single point on those. This sort of step missed our check against measurements. Against a barrier that we estimated from the measured lifetime of SiH₃ on Si(001) and an assumed prefactor, with zero-point terms added and the lowest of our mechanisms, r²SCAN+rVV10 was 0.34 eV too low (36% of its size). On the same structures the error was 0.34 eV (37%) in HSE06-D3(BJ), 0.53 eV (56%) in rev-vdW-DF2, 0.40 eV (43%) in RPBE. RPBE has no dispersion term, so can put a state that dispersion binds, as it does a large adsorbed molecule, far too high. The methods' agreement is therefore also counted without it."], "members": [{"member": "strained by −3.0% in its plane", "note": "Its own record lists a doubt.", "r²SCAN+rVV10": 1.03, "HSE06-D3(BJ)": 1.06, "rev-vdW-DF2": 0.75, "RPBE": 0.78}, {"member": "strained by −1.5% in its plane", "note": "Its own record lists a doubt.", "r²SCAN+rVV10": 1.05, "HSE06-D3(BJ)": 1.08, "rev-vdW-DF2": 0.77, "RPBE": 0.81}, {"member": "none", "note": "Its own record lists a doubt.", "r²SCAN+rVV10": 1.02, "HSE06-D3(BJ)": 1.14, "rev-vdW-DF2": 0.75, "RPBE": 0.79}, {"member": "strained by +1.5% in its plane", "note": "Its own record lists a doubt. In one of its states a bare dimer is flat, and the methods disagree on what that costs.", "r²SCAN+rVV10": 0.95, "HSE06-D3(BJ)": 1.08, "rev-vdW-DF2": 0.76, "RPBE": 0.82}, {"member": "strained by +3.0% in its plane", "note": "Its own record lists a doubt. In one of its states a bare dimer is flat, and the methods disagree on what that costs. The program warned of one of its states in rev-vdW-DF2.", "r²SCAN+rVV10": 0.95, "HSE06-D3(BJ)": 1.02, "rev-vdW-DF2": 0.7, "RPBE": 0.75}], "agreement": {"margin": 0.03, "all methods but RPBE": {"on_each_member's_sign": {"agree": 5, "disagree": 0}, "on_each_pair's_order": {"agree": 3, "disagree": 0, "too_close_to_tell": 7}}, "all methods": {"on_each_member's_sign": {"agree": 5, "disagree": 0}, "on_each_pair's_order": {"agree": 2, "disagree": 1, "too_close_to_tell": 7}}, "HSE06-D3(BJ) against r²SCAN+rVV10": {"on_each_member's_sign": {"agree": 5, "disagree": 0}, "on_each_pair's_order": {"agree": 4, "disagree": 0, "too_close_to_tell": 6}, "mean_difference": 0.076, "mean_absolute_difference_as_percent_of_the_mean_size": 7.6, "mean_absolute_difference_in_changes_between_members_as_percent_of_their_mean_size": 103.6}, "rev-vdW-DF2 against r²SCAN+rVV10": {"on_each_member's_sign": {"agree": 5, "disagree": 0}, "on_each_pair's_order": {"agree": 3, "disagree": 0, "too_close_to_tell": 7}, "mean_difference": -0.254, "mean_absolute_difference_as_percent_of_the_mean_size": 25.4, "mean_absolute_difference_in_changes_between_members_as_percent_of_their_mean_size": 75.0}, "RPBE against r²SCAN+rVV10": {"on_each_member's_sign": {"agree": 5, "disagree": 0}, "on_each_pair's_order": {"agree": 2, "disagree": 1, "too_close_to_tell": 7}, "mean_difference": -0.21, "mean_absolute_difference_as_percent_of_the_mean_size": 21.0, "mean_absolute_difference_in_changes_between_members_as_percent_of_their_mean_size": 100.0}}}, {"quantity": "the reaction energy, in eV", "methods_and_checks": ["Plane-wave PAW DFT on slabs in the DFT code, with no zero-point terms. A learned potential proposed the structures, r²SCAN+rVV10 converged them, and any other method is a single point on those. This sort of step missed our check against measurements. Against a barrier that we estimated from the measured lifetime of SiH₃ on Si(001) and an assumed prefactor, with zero-point terms added and the lowest of our mechanisms, r²SCAN+rVV10 was 0.34 eV too low (36% of its size). On the same structures the error was 0.34 eV (37%) in HSE06-D3(BJ), 0.53 eV (56%) in rev-vdW-DF2, 0.40 eV (43%) in RPBE. RPBE has no dispersion term, so can put a state that dispersion binds, as it does a large adsorbed molecule, far too high. The methods' agreement is therefore also counted without it."], "members": [{"member": "strained by −3.0% in its plane", "note": "Its own record lists a doubt.", "r²SCAN+rVV10": -0.44, "HSE06-D3(BJ)": -0.42, "rev-vdW-DF2": -0.61, "RPBE": -0.51}, {"member": "strained by −1.5% in its plane", "note": "Its own record lists a doubt.", "r²SCAN+rVV10": -0.39, "HSE06-D3(BJ)": -0.35, "rev-vdW-DF2": -0.55, "RPBE": -0.44}, {"member": "none", "note": "Its own record lists a doubt.", "r²SCAN+rVV10": -0.42, "HSE06-D3(BJ)": -0.4, "rev-vdW-DF2": -0.58, "RPBE": -0.48}, {"member": "strained by +1.5% in its plane", "note": "Its own record lists a doubt. In one of its states a bare dimer is flat, and the methods disagree on what that costs.", "r²SCAN+rVV10": -0.4, "HSE06-D3(BJ)": -0.38, "rev-vdW-DF2": -0.57, "RPBE": -0.49}, {"member": "strained by +3.0% in its plane", "note": "Its own record says why its value may be off, so it's left out here."}], "agreement": {"margin": 0.03, "all methods but RPBE": {"on_each_member's_sign": {"agree": 4, "disagree": 0}, "on_each_pair's_order": {"agree": 2, "disagree": 0, "too_close_to_tell": 4}}, "all methods": {"on_each_member's_sign": {"agree": 4, "disagree": 0}, "on_each_pair's_order": {"agree": 1, "disagree": 0, "too_close_to_tell": 5}}, "HSE06-D3(BJ) against r²SCAN+rVV10": {"on_each_member's_sign": {"agree": 4, "disagree": 0}, "on_each_pair's_order": {"agree": 2, "disagree": 0, "too_close_to_tell": 4}, "mean_difference": 0.025, "mean_absolute_difference_as_percent_of_the_mean_size": 6.1, "mean_absolute_difference_in_changes_between_members_as_percent_of_their_mean_size": null}, "rev-vdW-DF2 against r²SCAN+rVV10": {"on_each_member's_sign": {"agree": 4, "disagree": 0}, "on_each_pair's_order": {"agree": 2, "disagree": 0, "too_close_to_tell": 4}, "mean_difference": -0.165, "mean_absolute_difference_as_percent_of_the_mean_size": 40.0, "mean_absolute_difference_in_changes_between_members_as_percent_of_their_mean_size": null}, "RPBE against r²SCAN+rVV10": {"on_each_member's_sign": {"agree": 4, "disagree": 0}, "on_each_pair's_order": {"agree": 1, "disagree": 0, "too_close_to_tell": 5}, "mean_difference": -0.0675, "mean_absolute_difference_as_percent_of_the_mean_size": 16.4, "mean_absolute_difference_in_changes_between_members_as_percent_of_their_mean_size": null}}}]}